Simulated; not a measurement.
{"formula": "Pd6AuAl2", "space_group": "Fmmm", "property": "relaxed structure and formation energy", "method": {"name": "r²SCAN", "program": "dft", "known_error": "On alloys and other crystals with few anions or none in our tests, it missed measured formation enthalpies by 0.05 eV per atom and volumes by 1.5% on average. Its competing phases and elements may have used any of our builds. Put on one zero, their energies agreed within 0.13 meV per atom in nine of ten, but about one magnetic run in fifty ended in another state."}, "notes": ["A learned potential took the relaxation's first steps, and DFT finished it. No distortion of lower symmetry was looked for, except any that an order of spins or orbitals brings, so the crystal may be unstable against one.", "The values with spin–orbit coupling rest on a further run, with no atom moved. All the others leave it out.", "The hull is built from a list of measured and predicted phases of these elements, in the same method. Most of those were relaxed by a learned potential and then loosely by DFT, which in a few left the potential's cell as it was.", "In our tests the cohesive energies of 22 transition metals missed by 0.4 eV per atom on average, and a compound carries its elements' errors in proportion.", "The states at the Fermi level are averaged over about 0.1 eV.", "A label such as Pd1 counts that element's sites, in the structure's order.", "The formation energy is relative to fcc Pd (ferromagnetic in r²SCAN, unlike the real metal; the moments lower that metal by about 10 meV per Pd atom), fcc Au and fcc Al.", "Our list of phases has no other structure of this formula, so none was compared."], "values": {"formation_energy_eV_per_atom": -0.556, "energy_above_hull_meV_per_atom": 37, "cohesive_energy_eV_per_atom": 4.47, "band_gap_eV": 0.0, "states_at_fermi_level_per_eV_per_atom": 0.35, "unenhanced_sommerfeld_coefficient_mJ_per_K2_per_mol_of_atoms": 0.83, "density_g_per_cm3": 11.03, "volume_Å3_per_atom": 14.88, "magnetic_order": "none", "formation_energy_with_spin_orbit_eV_per_atom": -0.558, "band_gap_with_spin_orbit_eV": 0.0, "states_at_fermi_level_with_spin_orbit_per_eV_per_atom": 0.36, "dimensions_of_bonding": 3, "is_polar": false, "nearest_neighbours_Å": {"Pd–Al": 2.61, "Pd–Au": 2.69}, "neighbours": {"Pd1": "2 Al at 2.61 Å, 2 Au at 2.70 Å and 8 Pd (2 at 2.71, 2 at 2.88 and 4 at 3.01 Å)", "Pd2": "3 Al (1 at 2.61 and 2 at 2.62 Å), 1 Au at 2.69 Å and 8 Pd at 2.76 to 3.01 Å", "Au": "8 Pd (4 at 2.69 and 4 at 2.70 Å) and 4 Al at 2.86 Å [distorted cuboctahedron]", "Al": "8 Pd (4 at 2.61 and 4 at 2.62 Å) and 2 Au at 2.86 Å"}, "shortest_distances_of_other_pairs_Å": {"Al–Al": 3.09}, "lowest_mixture_of_other_formulas": [{"formula": "Pd13Al5", "space_group": "C2/m", "share_of_atoms": 0.8, "formation_energy_eV_per_atom": -0.714, "structure_is_by_analogy": true}, {"formula": "PdAu", "space_group": "I4_1/amd", "share_of_atoms": 0.118, "formation_energy_eV_per_atom": -0.111, "structure_is_from": "our own calculations"}, {"formula": "Pd4Au7", "space_group": "P-1", "share_of_atoms": 0.082, "formation_energy_eV_per_atom": -0.107, "structure_is_by_analogy": true}], "energy_above_that_mixture_meV_per_atom": 37}, "structure": {"cell": {"a": 4.153, "b": 10.382, "c": 12.427}, "sites": [["Pd", "8h", 0, 0.3342, 0], ["Pd", "16m", 0, 0.1525, 0.1748], ["Au", "4a", 0, 0, 0], ["Al", "8i", 0, 0, 0.3422]], "relaxed_in": "r²SCAN", "before_relaxation": {"source": "a calculated one from the Alexandria database", "space_group": "Fmmm", "cell": {"a": 4.19, "b": 10.53, "c": 12.501}, "sites": [["Pd", "8h", 0, 0.3339, 0], ["Pd", "16m", 0, 0.1525, 0.1749], ["Au", "4a", 0, 0, 0], ["Al", "8i", 0, 0, 0.3428]]}}, "notes_on_the_results": {"notes": ["No lower state came from starting with parallel spins."]}, "run_times": {"relaxation_and_ground_state": ["The learned potential PET-MAD, first guess at the structure, which DFT may not use (9 atoms): 17 s on 4 vCPUs (AMD EPYC).", "r²SCAN single point, 5 runs (9 atoms): from 15 s (81 k-points, spin-polarised) to 29 s (324 k-points, spin-polarised, light settings) on 4 vCPUs (Intel Xeon), summing to 1.9 min.", "r²SCAN relaxation, 2 runs (9 atoms): 9 s (324 k-points, 6 steps) and 9 s (648 k-points, 5 steps) on 16 vCPUs (AMD EPYC).", "r²SCAN single point with band energies (9 atoms, 375 k-points, bands at 259 k-points): 7 s on 16 vCPUs (AMD EPYC).", "r²SCAN single point with density of states (9 atoms, 192 k-points, 1,536-point k-mesh for the density of states): 8 s on 16 vCPUs (AMD EPYC).", "r²SCAN+SOC single point with density of states (9 atoms, 192 k-points, 1,536-point k-mesh for the density of states): 23 s on 16 vCPUs (AMD EPYC).", "Together these used 23 vCPU-minutes."]}}